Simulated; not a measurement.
{"formula": "Sr3Rh2PaO9", "space_group": "C2/m", "property": "magnetic ground state among collinear orders", "method": {"name": "r²SCAN", "program": "dft", "known_error": "On oxides and halides that come out as metals without a U in our tests, it told rightly whether a magnet has a net moment or is an antiferromagnet in 25 of 44, and gave moments to 32 of 38 that have no magnetic order. Its competing phases and elements may have used any of our builds. Put on one zero, their energies agreed within 0.13 meV per atom in nine of ten, but about one magnetic run in fifty ended in another state."}, "notes": ["The moments are spins alone, and a site's is that within a sphere whose radius is about 0.4 of its atom's shortest bond.", "A label such as O2 counts that element's sites, in the structure's order.", "The values with spin–orbit coupling rest on a further run, with no atom moved and the spins started along c. All the others leave it out.", "Few compounds of Pa have been made, so a missing competing phase is likelier than usual.", "Without a U, r²SCAN can turn an insulating oxide or halide with moments into a metal.", "r²SCAN can give a metal moments that are too large, or that the real one lacks, and can choose the wrong order."], "caution": "Some of these results are doubtful; see the notes after them.", "values": {"magnetic_order": "antiferromagnetic", "kind_of_order_is_decided_in_this_method": false, "net_moment_μB_per_formula_unit": 0.0, "site_moments_μB": {"Rh": [0.27, -0.27], "O2": [0.11, -0.11]}, "with_spin_orbit": {"sizes_of_spin_moments_μB": {"Rh": 0.25}}, "without_it_on_the_same_k_points": {"sizes_of_spin_moments_μB": {"Rh": 0.28}}, "list_of_orders": [{"order": "parallel spins", "energy_meV_per_magnetic_atom": 0}, {"order": "spins opposed in none of the Rh–Rh pairs at 4.04 Å and all at 5.92 Å", "energy_meV_per_magnetic_atom": 8.8}, {"order": "spins opposed in 1/3 of the Rh–Rh pairs at 4.04 Å and 1/3 at 5.92 Å", "energy_meV_per_magnetic_atom": 10.5}, {"order": "the ground state's order (spins opposed in 1/3 of the Rh–Rh pairs at 4.04 Å and 2/3 at 5.92 Å)", "energy_meV_per_magnetic_atom": 12.6}]}, "structure": {"cell": {"a": 9.909, "b": 5.682, "c": 7.268, "beta": 90.7}, "sites": [["Sr", "2a", 0, 0, 0], ["Sr", "4i", 0.3371, 0, 0.7247], ["Rh", "4i", 0.3291, 0, 0.1618], ["Pa", "2c", 0, 0, 0.5], ["O", "2b", 0, 0.5, 0], ["O", "4e", 0.25, 0.25, 0], ["O", "4i", 0.1614, 0, 0.3087], ["O", "8j", 0.0931, 0.258, 0.6739]], "relaxed_in": "r²SCAN", "starting_structure": "a calculated one from the Alexandria database"}, "ground_state": {"method": "r²SCAN", "program": "dft", "energy_above_hull_meV_per_atom": 60}, "notes_on_the_results": {"notes": ["By their coarse meshes of k-points, the list's energies can be several meV off.", "The crystal's relaxation began in space group P-3m1 with 15 atoms in the primitive cell, and didn't keep that symmetry.", "The magnetic order is undecided, since the lowest states are too close to rank with confidence. One of them has a net moment of 1.0 μB per formula unit, and the values are for another. Spins are parallel out to 4.00 Å, and opposed in all of the Rh–Rh pairs at 4.15 Å and in none at 5.68 Å. The pairs that O bridges at over 140° are Rh–O–Rh at 4.00 Å (180°), all parallel; and Rh–O–Rh at 4.15 Å (180°), all opposed.", "This is the lowest state found from 14 collinear starts. The list's distances and energies, per Rh, are from rougher runs with fewer k-points, on the structure to which parallel spins first relaxed. With the two compared states relaxed and with the full k-points, this state lies 0.3 meV per Rh below parallel spins. The list leaves out further states, from +18.7 up.", "This order ends lower than in the list, after a relaxation that shifts atoms by up to 0.13 Å.", "Parallel spins gain 10.0 meV per Rh on leaving the crystal's symmetry, under which the electrons share a degenerate level's orbitals equally. That comes from filling some of those orbitals rather than others, together with the distortion, and mostly from the filling if the atoms hardly move. The comparison of the orders allows for it.", "The ground state's Fermi level lies about 0.3 eV below a gap of about 1.0 eV, with 2 holes between them for every 30 atoms."]}}